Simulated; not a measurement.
{"formula": "Ni15Zn4Ge", "space_group": "P4/mmm", "property": "magnetic ground state among collinear orders", "method": {"name": "r²SCAN", "program": "dft", "known_error": "On metals of V to Ni other than oxides and halides in our tests, it told rightly whether a magnet has a net moment or is an antiferromagnet in 82 of 96, made strong magnets' net moments 14% too large on average, and gave moments to 13 of 22 that have no magnetic order. Its competing phases and elements may have used any of our builds. Put on one zero, their energies agreed within 0.13 meV per atom in nine of ten, but about one magnetic run in fifty ended in another state."}, "notes": ["The moments are spins alone, and a site's is that within a sphere whose radius is about 0.4 of its atom's shortest bond.", "A label such as Ni1 counts that element's sites, in the structure's order.", "Moments that are too large can reverse the polarisation's sign, as they do in iron.", "In our tests r²SCAN made most magnetic metals' net moments too large, a few by over half. A weak moment can be several times too large, and even a large one may not be real."], "caution": "Some of these results are doubtful; see the notes after them.", "structure": {"cell": {"a": 3.537, "c": 17.626}, "sites": [["Ni", "1a", 0, 0, 0], ["Ni", "2e", 0, 0.5, 0.5], ["Ni", "2g", 0, 0, 0.1995], ["Ni", "2g", 0, 0, 0.4], ["Ni", "4i", 0, 0.5, 0.0994], ["Ni", "4i", 0, 0.5, 0.3001], ["Zn", "2h", 0.5, 0.5, 0.2005], ["Zn", "2h", 0.5, 0.5, 0.4], ["Ge", "1c", 0.5, 0.5, 0]], "relaxed_in": "r²SCAN", "starting_structure": "a calculated one from the Alexandria database"}, "values": {"magnetic_order": "ferromagnetic", "kind_of_order_is_decided_in_this_method": true, "net_moment_μB_per_formula_unit": 6.37, "magnetisation_T": 0.34, "site_moments_μB": {"Ni1": 0.31, "Ni2": 0.54, "Ni3": 0.53, "Ni4": 0.53, "Ni5": 0.38, "Ni6": 0.54}, "spin_polarisation_at_fermi_level_percent": -59, "list_of_orders": [{"order": "parallel spins", "energy_meV_per_magnetic_atom": 0}, {"order": "spins opposed in all of the Ni5–Ni5 pairs at 3.50 Å, none of the Ni3–Ni4 pairs at 3.53 Å and 1/5 of the Ni4–Ni4 pairs at 3.53 Å (0.5 μB on only 4/5 of the Ni)", "energy_meV_per_magnetic_atom": 11.7}, {"order": "spins opposed in none of the Ni5–Ni5 pairs at 3.50 Å, all of the Ni3–Ni4 pairs at 3.53 Å and none of the Ni4–Ni4 pairs at 3.53 Å (0.3 to 0.6 μB on only 73% of the Ni)", "energy_meV_per_magnetic_atom": 15.8}]}, "ground_state": {"method": "r²SCAN", "program": "dft", "energy_above_hull_meV_per_atom": 19}, "notes_on_the_results": {"notes": ["By their coarse meshes of k-points, the list's energies can be several meV off.", "The polarisation is averaged over about 0.1 eV, and is negative since it favours the minority spin.", "This is the lowest state found from 45 collinear starts. The list's distances and energies, per Ni, are from rougher runs with fewer k-points, on the structure relaxed from parallel spins. With the two compared states relaxed and with the full k-points, the best other state lies 11.9 meV per Ni higher. The list leaves out further states, from +41 up."]}}